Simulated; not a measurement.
{"formula": "Ba2In2O5", "space_group": "C2/c", "property": "band gap under pressure", "method": {"name": "r²SCAN, from cells of slightly less and more volume with the shape and atoms relaxed, at 0 K", "program": "dft", "known_error": "In our tests of r²SCAN on nine mostly stiff crystals without moments, the gap's dE/d ln V was on average 1.0 eV from the measured one and its dE/dP 7 meV per GPa, though a soft crystal's error per GPa can be many times that."}, "notes": ["The remaining notes are on the crystal's structure and ground state.", "The gap of an oxide of Zn, Cd, In or tetravalent Sn in r²SCAN is often half the real one."], "caution": "The crystal's structure or ground state is in some doubt; see the notes after the results.", "values": {"gap_slope_with_pressure_meV_per_GPa": 24.1, "gap_slope_with_log_volume_eV": -2.49, "least_direct_gap_slope_with_log_volume_eV": -2.49, "hydrostatic_bulk_modulus_GPa": 104}, "structure": {"cell": {"a": 10.415, "b": 5.986, "c": 10.404, "beta": 113.13}, "sites": [["Ba", "4c", 0.25, 0.25, 0], ["Ba", "4e", 0, 0.2306, 0.25], ["In", "8f", 0.1385, 0.2297, 0.6383], ["O", "4a", 0, 0, 0], ["O", "4d", 0.25, 0.25, 0.5], ["O", "4e", 0, 0.7479, 0.25], ["O", "8f", 0.2011, 0.445, 0.2052]], "relaxed_in": "r²SCAN", "starting_structure": "a calculated one from the Materials Project"}, "ground_state": {"method": "r²SCAN", "program": "dft", "energy_above_hull_meV_per_atom": 34, "band_gap_eV": 1.32, "magnetic_order": "none"}, "notes_on_the_results": {"notes": ["With 2% less and more volume (steps of 0.02 in ln V), and the shape and atoms relaxed, the pressure changes by +2.16 and −1.99 GPa, which is a bulk modulus of 104 GPa. Each 1% of volume changes a by 0.25%, b by 0.39% and c by 0.26%, and the angles too.", "The r²SCAN gap changes by +49 meV when squeezed and by −51 meV when stretched, so dE/d ln V is −2.49 eV and dE/dP is 24.1 meV per GPa.", "The gap stays direct, so the least direct gap has nearly the same slope.", "The remaining notes are on the crystal's structure and ground state.", "Another structure of this formula, one from the Materials Project in space group Ima2, lies 33 meV per atom below the crystal."]}, "run_times": {"this_property": ["r²SCAN relaxation in a fixed cell, 7 runs (18 atoms, 147 k-points): from 15 s (2 steps) to 31 s (4 steps) on 16 vCPUs (AMD EPYC), summing to 2.5 min.", "r²SCAN single point with band energies, 3 runs (18 atoms, 32 k-points, bands at 40 k-points): 8 to 10 s each on 16 vCPUs (AMD EPYC), summing to 28 s.", "Together these used 48 vCPU-minutes."]}}